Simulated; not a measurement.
{"formula": "DyRhIn5", "space_group": "P4/mmm", "property": "surface energy and work function", "of": {"face": "(0 0 1)", "terminations": ["2 In, with Rh at 1.48 Å beneath it as cut", "DyIn, with 2 In at 2.24 Å beneath it as cut"]}, "method": {"name": "r²SCAN on a slab", "program": "our DFT code", "known_error": "In our r²SCAN tests, work functions were 0.2 eV too low on average and up to 0.7 (37 faces of 16 crystals), and five elements' mean surface energies within 21% of measurement; compounds' are untested."}, "notes": ["The surface stress is rough: in our test on one face of a metal, it went from 0.8 to 1.9 N/m with the mesh and the thickness.", "The cut breaks 18.7 Dy–In (3.22 Å) and 18.7 In–In (3.22 Å) bonds per nm², for the two new faces together.", "The slab's two sides differ, so its energy and stress are their means, and any pair of numbers is in the order of the terminations.", "The slab is bare and stoichiometric. A learned potential (PET-OMat) chose its cut and starting positions, from which r²SCAN relaxed it, with its middle held. A reconstruction may have been missed, and no other thickness was tried.", "The remaining notes are on the crystal's structure and ground state.", "Dy is calculated as trivalent, with its 4f electrons held in the core, so their moment and levels are left out. Its PAW file is pslibrary's, regenerated with an added f projector that was set by agreement with VASP."], "values": {"mean_surface_energy_J_per_m2": 0.97, "work_function_eV": [4.1, 3.59], "mean_tensile_surface_stress_averaged_over_directions_N_per_m": 1.5, "outer_atoms_move_out_from_slab_middle_A": [{"In": 0.07}, {"Dy": -0.13, "In": 0.01}]}, "structure": {"cell": {"a": 4.623, "c": 7.429}, "sites": [["Dy", "1a", 0, 0, 0], ["Rh", "1b", 0, 0, 0.5], ["In", "1c", 0.5, 0.5, 0], ["In", "4i", 0, 0.5, 0.301]], "relaxed_in": "r²SCAN", "starting_structure": "a calculated one from the Materials Project", "slab": {"atoms": 14, "thickness_A": 14.9, "surface_cell": {"a": 4.62, "b": 4.62, "gamma": 90.0}}}, "ground_state": {"method": "r²SCAN", "program": "our DFT code", "energy_above_hull_meV_per_atom": 0, "magnetic_order_without_4f_moments": "none"}, "run_times": {"this_property": ["The learned potential PET-OMat, first guess at the structure, which DFT may not use (7 atoms): 10 s on 4 vCPUs (AMD EPYC).", "The learned potential PET-OMat, screening and relaxations of candidate slabs, 3 runs (at most 112 atoms): from 30 s (1 face) to 4.6 min (13 faces) on 16 vCPUs, summing to 5.8 min.", "Our DFT code, r²SCAN relaxation in a fixed cell, 4 runs (cell with vacuum): from 17 s (14 atoms, 64 k-points, 4 steps) to 60 s (35 atoms, 24 k-points, 5 steps) on 16 vCPUs (AMD EPYC), summing to 2.6 min.", "Our DFT code, r²SCAN single point, 4 runs: from 22 s (14 atoms, 720 k-points) to 52 s (35 atoms, 54 k-points, cell with vacuum) on 16 vCPUs (AMD EPYC), summing to 2.8 min.", "Our DFT code, r²SCAN single point, 4 runs: from 20 s (7 atoms, 1,296 k-points) to 53 s (7 atoms, 1,458 k-points) on 4 vCPUs (AMD EPYC), summing to 2.6 min.", "Together these used 3.2 vCPU-hours.", "These runs were for 4 cuts of its faces together."]}}